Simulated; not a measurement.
{"formula": "Hf2RuIr", "space_group": "P4/mmm", "property": "electric field gradients and quadrupole couplings", "method": {"name": "r²SCAN", "program": "dft", "known_error": "These runs use's own PAW data, which differ from the ground state's."}, "notes": ["The gradients are for atoms at rest. Vzz is the tensor's principal value of largest size. A coupling is the size of eQVzz/h, for the isotope's tabulated quadrupole moment Q (Stone, IAEA, INDC(NDS)-0833, 2021).", "Spin–orbit coupling is left out, which can move the gradients at and beside Hf and Ir. In our tests it moved some heavy elements' by next to nothing, and Bi's in Bi₂Se₃ by over half."], "caution": "Some of these results are doubtful; see the notes after them.", "structure": {"cell": {"a": 3.287, "c": 6.339}, "sites": [["Hf", "2g", 0, 0, 0.2499], ["Ru", "1c", 0.5, 0.5, 0], ["Ir", "1d", 0.5, 0.5, 0.5]], "relaxed_in": "r²SCAN", "starting_structure": "a calculated one from the Alexandria database"}, "values": {"sites": {"Hf": {"Vzz_1e21_V_per_m2": 1.83, "asymmetry": 0.0, "isotope": "177Hf", "quadrupole_coupling_size_MHz": 149, "highest_NQR_line_MHz": 31.9}, "Ru": {"Vzz_1e21_V_per_m2": -0.24, "asymmetry": 0.0, "isotope": "101Ru", "quadrupole_coupling_size_MHz": 2.68, "highest_NQR_line_MHz": 0.804}, "Ir": {"Vzz_1e21_V_per_m2": -7.56, "asymmetry": 0.0, "Vzz_axis": "along c", "isotope": "191Ir", "quadrupole_coupling_size_MHz": 149, "highest_NQR_line_MHz": 74.5}}}, "ground_state": {"method": "r²SCAN", "program": "dft", "energy_above_hull_meV_per_atom": 55, "magnetic_order": "none"}, "notes_on_the_results": {"notes": ["By Löwdin's projections in the DFT code, Ir's d orbitals hold 8.00 electrons, and dxy + dx²−y² − (dxz + dyz)/2 − dz² is +0.09, with z along the axis of Vzz. These counts move charge from anions to cations, so they compare only between sites with like neighbours, and to about 0.03 electron. A positive imbalance makes Vzz more positive, but uneven p orbitals, which aren't counted, often outweigh it.", "The gradient at Ir is less sure than the known error says.", "At Hf and Ru, a coarser mesh of k-points may change the gradient by up to a quarter, or by 0.04 × 10²¹ V/m² where it is small."]}, "run_times": {"this_property": ["r²SCAN single point with electric field gradients (4 atoms, 14,872 k-points): 2.4 min on 4 vCPUs (Intel Xeon).", "r²SCAN single point with electric field gradients on a coarser k-mesh as a check (4 atoms, 5,776 k-points): 44 s on 4 vCPUs (Intel Xeon).", "r²SCAN single point (4 atoms, 3,072 k-points): 45 s on 4 vCPUs (Intel Xeon).", "Together these used 16 vCPU-minutes."]}}